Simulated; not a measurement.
{"formula": "TlFe2SnCl8", "space_group": "P1", "property": "magnetic ground state among collinear orders", "method": {"name": "r²SCAN+U+rVV10 (U = 2.5 eV on Fe)", "program": "dft", "known_error": "On oxides and halides with a U in our tests, it told rightly whether a magnet has a net moment or is an antiferromagnet in 158 of 184, missed measured ordered moments by 0.3 μB on average, and gave an order to 10 of 11 that really have none. Its competing phases and elements may have used any of our builds. Put on one zero, their energies agreed within 0.13 meV per atom in nine of ten, but about one magnetic run in fifty ended in another state."}, "notes": ["The moments are spins alone, and a site's is that within a sphere whose radius is about 0.4 of its atom's shortest bond.", "A label such as Fe2 counts that element's sites, in the structure's order.", "The values with spin–orbit coupling rest on a further run, with no atom moved and the spins started along c. All the others leave it out.", "In our tests on five chlorides and bromides, the gap in r²SCAN with a U was up to 1.5 eV too narrow.", "With a U, an order of the d orbitals can distort a crystal far more than it really does."], "caution": "Some of these results are doubtful; see the notes after them.", "values": {"magnetic_order": "antiferromagnetic", "kind_of_order_is_decided_in_this_method": true, "net_moment_μB_per_formula_unit": 0.0, "site_moments_μB": {"Fe2": [3.49, -3.49], "Fe1": [3.87, -3.87], "Cl6": [0.05, -0.05], "Cl4": [0.09, -0.09], "Cl1": [0.03, -0.03], "Cl7": [0.16, -0.16], "Cl3": [0.15, -0.15], "Cl2": [0.15, -0.15]}, "with_spin_orbit": {"sizes_of_spin_moments_μB": {"Fe": {"from": 3.49, "to": 3.87}, "Cl": {"from": 0.03, "to": 0.16}}}, "without_it_on_the_same_k_points": {"sizes_of_spin_moments_μB": {"Fe": {"from": 3.49, "to": 3.87}, "Cl": {"from": 0.03, "to": 0.16}}}, "list_of_orders": [{"order": "the ground state's order (spins opposed in all of the Fe1–Fe2 pairs at 4.48 Å, none at 5.38 Å, all at 5.66 Å and none at 5.70 Å)", "energy_meV_per_magnetic_atom": -12.7}, {"order": "spins opposed in all of the Fe1–Fe2 pairs at 4.48 Å, none at 5.38 Å, none at 5.66 Å and none at 5.70 Å", "energy_meV_per_magnetic_atom": -12.3}, {"order": "spins opposed in all of the Fe1–Fe2 pairs at 4.48 Å, all at 5.38 Å, none at 5.66 Å and none at 5.70 Å", "energy_meV_per_magnetic_atom": -12.1}, {"order": "spins opposed in all of the Fe1–Fe2 pairs at 4.48 Å, none at 5.38 Å, all at 5.66 Å and all at 5.70 Å", "energy_meV_per_magnetic_atom": -11.5}, {"order": "parallel spins", "energy_meV_per_magnetic_atom": 0}]}, "structure": {"cell": {"a": 6.654, "b": 6.719, "c": 8.648, "alpha": 87.76, "beta": 76.44, "gamma": 64.89}, "sites": [["Tl", "1a", 0, 0, 0], ["Fe", "1a", 0.5625, 0.7358, 0.2087], ["Fe", "1a", 0.655, 0.079, 0.6017], ["Sn", "1a", 0.0035, 0.4179, 0.5246], ["Cl", "1a", 0.2741, 0.2137, 0.7319], ["Cl", "1a", 0.3128, 0.607, 0.2044], ["Cl", "1a", 0.4521, 0.0592, 0.1065], ["Cl", "1a", 0.5724, 0.7716, 0.4659], ["Cl", "1a", 0.7091, 0.3608, 0.7486], ["Cl", "1a", 0.8139, 0.165, 0.3601], ["Cl", "1a", 0.9097, 0.5256, 0.0747], ["Cl", "1a", 0.9363, 0.7749, 0.6895]], "relaxed_in": "r²SCAN+U+rVV10 (U = 2.5 eV on Fe)", "starting_structure": "a calculated one from the Alexandria database"}, "ground_state": {"method": "r²SCAN+U+rVV10", "program": "dft", "energy_above_hull_meV_per_atom": 108}, "notes_on_the_results": {"notes": ["By their coarse meshes of k-points, the list's energies can be several meV off.", "The crystal's relaxation moved far from the starting structure.", "The crystal's relaxation began in space group C2/m with 12 atoms in the primitive cell, and didn't keep that symmetry.", "Spins are opposed in all of the Fe1–Fe2 pairs at 4.48 Å and in none at 5.38 Å. The spins form alternating (−1 1 2) layers, 2.5 Å apart.", "This is the lowest state found from 40 collinear starts. The list's distances and energies, per Fe, are from rougher runs with fewer k-points, on one structure close to the final one. With the two compared states relaxed and with the full k-points, this state lies 11.6 meV per Fe below parallel spins. The list leaves out further states.", "Parallel spins end 295 meV per Fe lower from a later start than from their first one, which may come from another structure, other moments or another filling of the orbitals.", "The electrons with a U may settle in several states, and this is the lowest that a search found in this cell. The orbitals with a U have less symmetry than the starting structure, and the atoms were free to follow."]}}